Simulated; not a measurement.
{"material": "amorphous Al₀.₅Hf₀.₅O₁.₅N₀.₁₇ on GaP", "family": "amorphous insulators on silicon, germanium and other cubic channels", "design": {"channel": "GaP", "host": "Hf", "guest": "Al", "share": 0.5, "nitrogen": 0.1}, "what": "one cell of amorphous Al₀.₅Hf₀.₅O₁.₅N₀.₁₇", "formula": "Al21Hf21N7O63", "method": "Quenched from the melt with the learned potential PET-MAD, which also gave the vibrations, and relaxed with its cell in r²SCAN (our DFT code). The gap with vibrations is from one snapshot, so its difference from the gap at rest is noisy. A gap is at Γ. It passes over one filled level for every 20 anions, and up to as many empty ones that are spread over fewer than ten atoms. The optical permittivity is from r²SCAN in VASP.", "check_against_measurements": {"summary": "This method failed its check, against internal photoemission from one group on 12 channels and photoemission from seven groups on silicon. Between channels, a change in the insulator's conduction edge over the channel's valence edge was 0.68 eV off (root mean square), where 0.5 was allowed and predicting no change gives 0.70. A change of insulator was 0.69 eV off for electrons, against 0.64, and 0.87 for holes, against 0.92. Without silica, both were about twice as far off as predicting no change. Against internal photoemission, the conduction edges of insulators other than silica lay 0.5 eV too low on silicon, on average, and 0.5 eV too high on germanium. Barriers for holes were 0.7 eV too high on average, and Al₂O₃'s and HfO₂'s on silicon 0.9 to 2.3 eV too high. Nine of the alloy channels weren't compared, SiGe among them. The channel's gap, which the barrier for electrons subtracts, is unchecked, as are the density, the permittivity and the bonds.", "properties": {}}, "caveats": ["By our own rule, a cell is partly crystallised if its cations' strongest Bragg peak is over half a perfect crystal's. Glassy ones have 0.15 to 0.4 of it, and some lie between.", "The hybrid's gaps of these glasses can miss those of real films by about 2 eV either way. Silica's is 9.9 eV against a measured 8.9 (Afanas'ev and Stesmans, 2000)."], "quench_ps": 14.1, "partly_crystallised": false, "density_g_cm3": 6.513, "optical_permittivity_zz": 3.642, "gap_ev": {"r2scan": 4.108, "hse06": 5.085, "dielectric_dependent_pbe0": 6.053, "dielectric_dependent_pbe0_with_vibrations": 5.919}, "cations": {"Al": {"anions_around": 4.286, "median_bond_angstrom": 1.786}, "Hf": {"anions_around": 6.381, "median_bond_angstrom": 2.137}}, "largest_force_left_ev_angstrom": 0.027, "structure_from_learned_potential": {"lattice_angstrom": [[11.139, 0.0, 0.0], [0.0, 11.139, 0.0], [0.0, 0.0, 11.139]], "sites_fractional": [["O", 0.9026, 0.6592, 0.8924], ["O", 0.8752, 0.0903, 0.836], ["O", 0.0023, 0.7317, 0.4313], ["Al", 0.9918, 0.3342, 0.1484], ["O", 0.9295, 0.4859, 0.4791], ["Hf", 0.0644, 0.7143, 0.7795], ["Hf", 0.2582, 0.4902, 0.8128], ["O", 0.7825, 0.9396, 0.0017], ["Hf", 0.9426, 0.427, 0.9021], ["O", 0.234, 0.3119, 0.7878], ["O", 0.4841, 0.8187, 0.7299], ["O", 0.931, 0.6939, 0.6659], ["N", 0.1028, 0.0596, 0.983], ["O", 0.5387, 0.5056, 0.9906], ["O", 0.443, 0.0405, 0.7097], ["Hf", 0.4066, 0.8579, 0.1563], ["Al", 0.1392, 0.9014, 0.9476], ["Hf", 0.4163, 0.4606, 0.1149], ["O", 0.3079, 0.9155, 0.5484], ["Hf", 0.8295, 0.2203, 0.7021], ["O", 0.2742, 0.5042, 0.0017], ["Al", 0.7957, 0.7013, 0.7679], ["Al", 0.8636, 0.7541, 0.5206], ["Al", 0.5166, 0.6513, 0.9188], ["O", 0.9742, 0.8237, 0.1148], ["O", 0.6929, 0.5038, 0.408], ["O", 0.5858, 0.0842, 0.3481], ["O", 0.7597, 0.7278, 0.1251], ["Al", 0.4543, 0.9163, 0.6057], ["O", 0.1455, 0.7299, 0.9646], ["N", 0.0979, 0.3902, 0.3277], ["O", 0.2449, 0.899, 0.8119], ["Al", 0.831, 0.8754, 0.1364], ["O", 0.6942, 0.0902, 0.6691], ["N", 0.9708, 0.1619, 0.5935], ["O", 0.461, 0.2572, 0.7149], ["Hf", 0.6599, 0.4359, 0.8536], ["O", 0.7788, 0.9709, 0.2505], ["Al", 0.4736, 0.3834, 0.6211], ["N", 0.728, 0.6768, 0.6042], ["O", 0.4786, 0.7917, 0.9804], ["Al", 0.5706, 0.4199, 0.3637], ["O", 0.2063, 0.1125, 0.6848], ["O", 0.0062, 0.8747, 0.8526], ["O", 0.0089, 0.4771, 0.0662], ["Hf", 0.3815, 0.6483, 0.3365], ["Al", 0.9458, 0.0375, 0.4872], ["Al", 0.7198, 0.9394, 0.6291], ["Al", 0.2114, 0.6378, 0.0747], ["N", 0.4395, 0.6629, 0.5125], ["O", 0.7825, 0.4664, 0.9722], ["O", 0.3554, 0.0426, 0.2076], ["Hf", 0.4174, 0.9292, 0.8711], ["O", 0.3561, 0.6685, 0.1396], ["Al", 0.2277, 0.3281, 0.2312], ["Hf", 0.5556, 0.6544, 0.6579], ["O", 0.7676, 0.8635, 0.7633], ["O", 0.3511, 0.1163, 0.9087], ["O", 0.7873, 0.308, 0.5402], ["O", 0.7534, 0.7636, 0.3824], ["O", 0.0829, 0.523, 0.8263], ["O", 0.8478, 0.9181, 0.5364], ["O", 0.2143, 0.5935, 0.4492], ["O", 0.8746, 0.1345, 0.3866], ["Hf", 0.2549, 0.1186, 0.0607], ["Al", 0.3282, 0.1816, 0.7663], ["O", 0.1066, 0.6373, 0.1926], ["O", 0.4222, 0.589, 0.8061], ["O", 0.2191, 0.6487, 0.7074], ["O", 0.5982, 0.2958, 0.2756], ["O", 0.9326, 0.2727, 0.0128], ["Hf", 0.7707, 0.4905, 0.5764], ["O", 0.7005, 0.1551, 0.0982], ["Al", 0.8629, 0.9387, 0.8654], ["O", 0.6543, 0.6457, 0.836], ["Hf", 0.6353, 0.9098, 0.3386], ["O", 0.5308, 0.766, 0.285], ["O", 0.4589, 0.3679, 0.4627], ["Hf", 0.1541, 0.84, 0.4439], ["O", 0.8275, 0.4237, 0.7461], ["O", 0.293, 0.8071, 0.3155], ["O", 0.0001, 0.2719, 0.8015], ["Hf", 0.9363, 0.654, 0.0814], ["Hf", 0.247, 0.3943, 0.4555], ["O", 0.6701, 0.2594, 0.8238], ["N", 0.3719, 0.2843, 0.1359], ["Al", 0.1004, 0.2332, 0.68], ["O", 0.8766, 0.3098, 0.2579], ["Hf", 0.441, 0.1833, 0.2808], ["O", 0.5651, 0.9448, 0.1463], ["O", 0.2913, 0.9214, 0.03], ["O", 0.5728, 0.035, 0.8971], ["O", 0.1028, 0.8486, 0.6219], ["O", 0.5938, 0.9111, 0.5285], ["Al", 0.5744, 0.1395, 0.7682], ["Al", 0.6511, 0.0249, 0.0334], ["Hf", 0.0316, 0.5676, 0.3454], ["Al", 0.9895, 0.157, 0.9253], ["O", 0.314, 0.4724, 0.2769], ["Al", 0.3024, 0.6159, 0.5835], ["O", 0.3258, 0.458, 0.6249], ["Hf", 0.7438, 0.1774, 0.2627], ["O", 0.1177, 0.3358, 0.5596], ["O", 0.1332, 0.2502, 0.1355], ["O", 0.5312, 0.5347, 0.2547], ["Hf", 0.9527, 0.2989, 0.4441], ["Al", 0.2074, 0.9548, 0.6699], ["O", 0.0737, 0.9841, 0.412], ["N", 0.6, 0.4706, 0.6654], ["Hf", 0.7043, 0.6363, 0.273], ["O", 0.2898, 0.2421, 0.3622], ["O", 0.8775, 0.5799, 0.2474]]}, "structure_after_r2scan": {"lattice_angstrom": [[11.005, 0.021, 0.201], [0.021, 11.211, 0.184], [0.201, 0.184, 11.21]], "sites_fractional": [["O", 0.9021, 0.6588, 0.8938], ["O", 0.8722, 0.0925, 0.8333], ["O", 0.0131, 0.7329, 0.434], ["Al", 0.9907, 0.3358, 0.1393], ["O", 0.9307, 0.4848, 0.4776], ["Hf", 0.0696, 0.7254, 0.7781], ["Hf", 0.2601, 0.497, 0.824], ["O", 0.7809, 0.9431, 0.9997], ["Hf", 0.9427, 0.4283, 0.8936], ["O", 0.2498, 0.3237, 0.8331], ["O", 0.4839, 0.8163, 0.7293], ["O", 0.9369, 0.7039, 0.6677], ["N", 0.0921, 0.0594, 0.989], ["O", 0.5405, 0.507, 0.9897], ["O", 0.4445, 0.035, 0.7118], ["Hf", 0.4028, 0.8579, 0.1581], ["Al", 0.1099, 0.8943, 0.9774], ["Hf", 0.4205, 0.4581, 0.1186], ["O", 0.3108, 0.9258, 0.5496], ["Hf", 0.8206, 0.2214, 0.701], ["O", 0.2791, 0.5096, 0.0104], ["Al", 0.7986, 0.7017, 0.7668], ["Al", 0.8687, 0.7545, 0.5201], ["Al", 0.5183, 0.6533, 0.9179], ["O", 0.9914, 0.8387, 0.0975], ["O", 0.6934, 0.5032, 0.4084], ["O", 0.5867, 0.0783, 0.343], ["O", 0.7784, 0.7344, 0.1274], ["Al", 0.456, 0.9188, 0.6078], ["O", 0.1371, 0.7199, 0.9669], ["N", 0.1009, 0.3902, 0.3304], ["O", 0.2409, 0.8948, 0.8134], ["Al", 0.8422, 0.8824, 0.1293], ["O", 0.6921, 0.0889, 0.6675], ["N", 0.9626, 0.154, 0.5846], ["O", 0.4552, 0.2516, 0.7127], ["Hf", 0.6556, 0.4337, 0.852], ["O", 0.7851, 0.9716, 0.2438], ["Al", 0.4694, 0.3842, 0.6256], ["N", 0.734, 0.6735, 0.6043], ["O", 0.4769, 0.7908, 0.9795], ["Al", 0.5725, 0.4185, 0.364], ["O", 0.2062, 0.1212, 0.6964], ["O", 0.001, 0.8772, 0.8568], ["O", 0.0059, 0.4788, 0.0587], ["Hf", 0.388, 0.6447, 0.3383], ["Al", 0.9438, 0.0358, 0.4781], ["Al", 0.7193, 0.9404, 0.6264], ["Al", 0.2201, 0.6415, 0.0765], ["N", 0.4416, 0.6586, 0.5123], ["O", 0.7788, 0.4545, 0.9661], ["O", 0.3495, 0.039, 0.2053], ["Hf", 0.4095, 0.925, 0.8706], ["O", 0.3587, 0.6709, 0.1459], ["Al", 0.2274, 0.3244, 0.2337], ["Hf", 0.5532, 0.6568, 0.6565], ["O", 0.7656, 0.8641, 0.7607], ["O", 0.346, 0.1078, 0.9128], ["O", 0.7849, 0.3083, 0.5408], ["O", 0.7599, 0.762, 0.3809], ["O", 0.0832, 0.5288, 0.8199], ["O", 0.8477, 0.9162, 0.5306], ["O", 0.2188, 0.5834, 0.4497], ["O", 0.8687, 0.1343, 0.3825], ["Hf", 0.2433, 0.1137, 0.0635], ["Al", 0.3188, 0.1934, 0.7828], ["O", 0.1088, 0.6388, 0.1904], ["O", 0.4248, 0.5923, 0.8089], ["O", 0.2251, 0.6612, 0.7032], ["O", 0.5979, 0.294, 0.2808], ["O", 0.9373, 0.275, 0.0067], ["Hf", 0.7685, 0.4909, 0.5751], ["O", 0.6887, 0.1554, 0.0968], ["Al", 0.8563, 0.9405, 0.8595], ["O", 0.6568, 0.6426, 0.8328], ["Hf", 0.6391, 0.906, 0.3355], ["O", 0.5379, 0.762, 0.2859], ["O", 0.4563, 0.3765, 0.4687], ["Hf", 0.1593, 0.8493, 0.4497], ["O", 0.8259, 0.4222, 0.7426], ["O", 0.2973, 0.8056, 0.3215], ["O", 0.0009, 0.2701, 0.791], ["Hf", 0.9506, 0.656, 0.0767], ["Hf", 0.2524, 0.3899, 0.4566], ["O", 0.6626, 0.257, 0.8174], ["N", 0.3738, 0.2831, 0.1342], ["Al", 0.0846, 0.2176, 0.6642], ["O", 0.8763, 0.3112, 0.2529], ["Hf", 0.4411, 0.1758, 0.271], ["O", 0.5642, 0.9423, 0.1476], ["O", 0.2755, 0.9119, 0.0401], ["O", 0.5684, 0.0329, 0.8982], ["O", 0.1001, 0.8668, 0.6239], ["O", 0.5968, 0.9098, 0.5271], ["Al", 0.5675, 0.1351, 0.7673], ["Al", 0.6462, 0.0257, 0.0315], ["Hf", 0.0382, 0.5681, 0.348], ["Al", 0.9858, 0.1578, 0.9195], ["O", 0.3188, 0.4675, 0.2786], ["Al", 0.3004, 0.6079, 0.5826], ["O", 0.3188, 0.4543, 0.6342], ["Hf", 0.7426, 0.1761, 0.2566], ["O", 0.1176, 0.329, 0.5582], ["O", 0.1313, 0.25, 0.1404], ["O", 0.5376, 0.5338, 0.2531], ["Hf", 0.9488, 0.2978, 0.4366], ["Al", 0.2103, 0.9625, 0.6757], ["O", 0.0768, 0.988, 0.4018], ["N", 0.5957, 0.4715, 0.6667], ["Hf", 0.7112, 0.6376, 0.2745], ["O", 0.2961, 0.2386, 0.3628], ["O", 0.8862, 0.5801, 0.2474]]}, "run_times": ["r²SCAN and HSE06 on the channel's crystal in our DFT code (8 atoms): 15 s on 16 vCPUs (AMD EPYC).", "melt, quench and vibrations of the glass with PET-MAD, 6 runs (112 atoms): 1,191 to 1,265 s each on 4 vCPUs (Intel Xeon).", "r²SCAN relaxation of the glass in our DFT code, 6 runs (112 atoms): 150 to 450 s each on 16 vCPUs (AMD EPYC).", "levels of the glass in our DFT code, once with HSE06 and twice with dielectric-dependent PBE0, 6 runs (112 atoms): 351 to 1,227 s each on 16 vCPUs (AMD EPYC, Intel Xeon).", "melt and quench of the insulator on the channel with PET-MAD, 10 runs (227 atoms): 668 to 1,456 s each on 16 vCPUs (AMD EPYC, Intel Xeon).", "r²SCAN relaxation of the stack in our DFT code, 10 runs (227 atoms): 194 to 784 s each on 16 vCPUs (AMD EPYC, Intel Xeon)."]}